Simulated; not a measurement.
{"material": "amorphous SiO₂/largely crystalline HfO₂ with an oxide layer of Th, at 10.9×10¹⁴ cations/cm²", "family": "thinner and thicker dipole layers between amorphous silica and largely crystalline hafnia", "design": {"dopant": "Th", "codopant": null, "share": 50, "cations": 12}, "added_cations_1e14_per_cm2": {"Th": 10.88}, "method": "Learned potentials made this structure. NEP89 quenched the two films, and PET-MAD relaxed them, and then, with every mass set to 25 u, melted the middle of the stack at 5000 K, held it at 3200 K for 4.5 ps, cooled it to 1400 K in 9 ps and then to 100 K, and relaxed it. r²SCAN at 500 eV (PAW, Γ point, dipole correction) then relaxed it for up to 12 steps, towards 0.12 eV/Å. Atoms tagged 0 stayed where the potentials put them, and those tagged 2 moved as one body. The undoped stacks' and crystalline oxides' values were calculated beforehand in the DFT code, with the same PAW files. A threshold shift is the vacuum step of a blank, which is the same stack with a layer of HfO₂, less this stack's. The blank's layer has as many cations as this one. What HSE06 adds to the blank is taken from a blank with eight. No cell was tested for whether bonds still join the silica to the hafnia.", "check_against_measurements": "At this dose the method failed its check. With La, Al and Y, mean shifts from the blank were 0.37 V off, where predicting no shift gives 0.29, though the three came out in the measured order. From the stack with no layer, which wasn't the check's zero, they were 0.20 V off. The measured values were interpolated or scaled from other doses, and the other elements and quantities are unchecked at this one. No measured shift was compared for Th.", "limits": "There is no silicon channel, gate metal or fixed charge, and the layer was put at the interface by hand. The potentials have no explicit long-range electrostatics. PET-MAD's energies favour large dipoles more than r²SCAN's do, so it probably exaggerates differences between layers. The slab's free faces can set its gap. The melt's height is fixed by an assumed volume for each oxide, which the added thickness mostly repeats.", "note": "This is one small glass. Its step scatters from glass to glass by 0.6 to 1.2 V, depending on the layer, so only the mean of many is a prediction. A state's shares are as the DFT code divides it among the atoms, and another division would give other shares.", "zero_of_the_shifts": "The blank only adds HfO₂ to HfO₂, which should shift nothing, yet its vacuum step lies 0.41 ± 0.05 V from that of the stack with no layer, for an unknown cause. So the zero of these shifts is unsure by about that much, and those from the blank were mostly more negative than the measured ones.", "threshold_shift_of_all_cells_V": {"mean": -0.515, "standard_error": 0.069, "cells": 127, "mean_from_the_stack_with_no_layer": -0.105}, "r2SCAN": {"vacuum_step_hafnia_less_silica_eV": -0.814, "slab_gap_eV": 4.19, "highest_filled_state_shares": {"O": 0.94, "Si": 0.0, "Hf": 0.04, "Th": 0.02}, "lowest_empty_state_shares": {"O": 0.53, "Si": 0.04, "Hf": 0.06, "Th": 0.36}, "threshold_shift_V": -0.585, "largest_force_left_eV_per_angstrom": 0.947, "dopants": {"Th": {"effective_coordination_number": 6.16, "oxygen_bond_angstrom": 2.369, "share_of_its_oxygens_on_Si": 0.35, "share_of_its_oxygens_on_Hf": 0.49}}, "Si_O_Si_bridges": 41, "oxygens_on_one_Si": 14, "O_O_bonds": 0}, "structure_from_the_learned_potentials": {"cell_angstrom": [10.5, 10.5, 32.0], "elements": "O Si O O O Si Si Si Si O O Si O O Si O O Si O O O Si O O O O O Si Si Si O O O O O Si O Si O Si O O O Si Si O O O Si Si O O Si O Si O O O O O O Si O O Si O O O O O O Si Hf O O Hf O Hf O Hf O O Hf O Hf O O O O O Hf Hf Hf O O Hf O O O Hf O Hf O Hf O O O O Hf Hf Hf Hf O Hf O O O Hf O O O O O Hf O Hf O O O O Hf O O O O Hf O O O O O Hf O O Th Th O O O Th O Th O O Th Th O O O O O Th O Th O O Th O Th O O O Th Th O O O O O O", "tags": "000101101000011110101101111000110100010111000001100111101000011001010111222211211122221111112221221122221111221112222112212122111112211121222211111111111111111111111111111111111111", "positions_angstrom": [[9.705, 2.914, 5.566], [5.353, 4.503, 6.977], [2.316, 9.972, 6.091], [5.99, 2.352, 16.259], [0.91, 6.389, 7.907], [1.659, 6.878, 12.076], [5.835, 1.643, 14.796], [0.956, 6.766, 6.308], [3.013, 2.632, 13.979], [6.154, 0.969, 8.173], [7.594, 1.298, 6.004], [10.492, 2.656, 8.717], [0.578, 3.699, 7.621], [9.185, 8.315, 10.24], [4.098, 3.862, 9.714], [1.47, 6.941, 10.452], [5.211, 10.191, 10.436], [9.18, 1.547, 6.343], [7.729, 3.532, 11.457], [6.654, 5.392, 6.598], [8.895, 1.613, 13.035], [6.254, 9.242, 11.284], [1.204, 1.643, 9.094], [2.181, 10.113, 10.521], [3.195, 1.985, 17.184], [7.628, 10.084, 11.41], [0.574, 8.602, 20.676], [7.882, 5.614, 7.603], [3.874, 9.891, 6.628], [2.011, 6.292, 9.092], [2.981, 6.02, 12.412], [6.639, 7.834, 10.536], [5.508, 2.968, 6.46], [1.208, 5.643, 16.416], [10.183, 0.298, 5.993], [0.75, 9.684, 6.556], [4.953, 0.424, 5.925], [8.03, 7.286, 9.874], [9.308, 1.839, 7.941], [4.343, 5.14, 12.623], [10.104, 0.173, 10.413], [4.63, 4.364, 11.191], [0.666, 5.363, 5.484], [6.073, 1.426, 6.607], [3.725, 6.947, 6.79], [9.153, 5.271, 6.759], [5.13, 4.514, 8.598], [2.632, 4.696, 9.483], [7.998, 2.934, 12.979], [10.303, 4.247, 6.3], [4.221, 5.457, 6.332], [9.848, 3.538, 9.939], [0.999, 0.09, 9.551], [3.45, 9.188, 14.634], [8.446, 4.303, 10.238], [3.804, 10.355, 8.192], [9.745, 1.633, 15.891], [2.442, 7.147, 5.854], [4.506, 8.368, 6.553], [0.769, 9.697, 8.19], [0.193, 8.203, 6.091], [9.208, 9.622, 11.219], [8.496, 5.912, 10.722], [7.91, 7.113, 8.254], [4.909, 0.551, 9.142], [4.569, 9.118, 20.885], [7.689, 4.542, 8.824], [4.281, 2.153, 9.618], [3.37, 6.848, 8.386], [0.37, 6.342, 12.902], [8.722, 4.162, 13.802], [6.706, 3.47, 17.247], [0.888, 6.51, 26.077], [0.879, 2.508, 24.509], [0.887, 5.033, 24.693], [4.386, 1.256, 26.089], [1.155, 3.323, 20.721], [2.4, 9.801, 20.873], [2.637, 5.36, 26.509], [1.108, 2.23, 22.394], [10.063, 0.603, 18.937], [1.937, 3.064, 15.116], [6.135, 3.919, 24.983], [6.137, 0.108, 26.516], [0.884, 1.253, 26.089], [7.883, 10.287, 24.695], [0.85, 6.016, 20.738], [2.654, 3.606, 22.866], [4.234, 1.551, 14.43], [7.986, 2.778, 17.988], [7.785, 2.487, 22.421], [4.405, 2.386, 22.392], [7.886, 6.509, 26.08], [4.382, 7.757, 24.502], [0.886, 10.288, 24.688], [0.715, 7.335, 22.361], [2.634, 2.55, 26.464], [7.881, 2.509, 24.504], [0.425, 9.804, 15.182], [9.577, 10.013, 20.624], [6.138, 7.799, 26.457], [7.885, 1.258, 26.088], [4.386, 10.284, 24.7], [2.636, 3.918, 24.988], [7.962, 3.683, 20.787], [4.195, 3.593, 20.8], [2.986, 1.059, 22.03], [9.45, 6.399, 22.488], [6.135, 9.171, 24.985], [9.635, 9.174, 24.974], [4.328, 0.886, 18.397], [2.573, 4.949, 21.013], [8.232, 0.948, 21.174], [4.386, 6.504, 26.084], [2.629, 7.802, 26.454], [9.628, 2.554, 26.465], [7.881, 7.759, 24.494], [8.016, 6.589, 17.463], [2.586, 8.851, 22.715], [9.637, 5.364, 26.507], [4.385, 5.033, 24.694], [9.715, 3.009, 22.765], [9.636, 7.804, 26.444], [4.384, 7.56, 22.302], [4.382, 2.505, 24.504], [2.634, 9.17, 24.98], [4.77, 9.656, 17.646], [2.614, 5.269, 18.868], [2.692, 8.174, 19.502], [3.733, 6.852, 16.338], [7.934, 7.633, 22.446], [9.637, 0.11, 26.505], [6.136, 5.358, 26.508], [9.595, 8.992, 22.8], [9.509, 5.099, 18.203], [6.292, 10.252, 21.249], [2.631, 0.107, 26.508], [6.136, 3.718, 22.798], [7.885, 5.036, 24.692], [0.888, 7.758, 24.491], [6.132, 2.55, 26.458], [9.634, 3.921, 24.988], [6.14, 8.947, 22.9], [0.602, 0.527, 21.478], [0.8, 6.984, 18.678], [1.011, 0.711, 17.101], [9.322, 7.868, 18.184], [6.488, 0.165, 14.841], [5.498, 6.081, 13.285], [5.469, 8.102, 14.792], [5.511, 1.093, 19.965], [8.682, 6.468, 13.415], [9.226, 6.368, 15.507], [1.526, 8.77, 17.218], [6.071, 4.876, 20.468], [9.854, 4.036, 16.063], [3.875, 3.99, 13.696], [1.926, 8.332, 12.738], [7.802, 8.89, 20.764], [2.593, 0.424, 19.182], [9.715, 9.194, 12.672], [2.938, 4.226, 16.977], [4.248, 6.3, 20.627], [8.895, 10.421, 14.464], [6.562, 2.59, 13.675], [6.257, 6.505, 22.166], [4.54, 7.6, 18.416], [2.62, 6.337, 22.543], [1.724, 7.852, 15.292], [2.369, 1.76, 12.796], [0.738, 3.039, 17.679], [7.43, 4.699, 16.456], [3.149, 10.194, 12.509], [9.698, 3.024, 19.449], [5.308, 9.059, 12.564], [6.661, 6.48, 18.989], [6.076, 1.182, 22.624], [6.491, 7.642, 16.66], [7.645, 8.251, 14.096], [5.446, 3.946, 18.168]]}, "structure_after_r2SCAN": {"cell_angstrom": [10.5, 10.5, 32.0], "elements": "O Si O O O Si Si Si Si O O Si O O Si O O Si O O O Si O O O O O Si Si Si O O O O O Si O Si O Si O O O Si Si O O O Si Si O O Si O Si O O O O O O Si O O Si O O O O O O Si Hf O O Hf O Hf O Hf O O Hf O Hf O O O O O Hf Hf Hf O O Hf O O O Hf O Hf O Hf O O O O Hf Hf Hf Hf O Hf O O O Hf O O O O O Hf O Hf O O O O Hf O O O O Hf O O O O O Hf O O Th Th O O O Th O Th O O Th Th O O O O O Th O Th O O Th O Th O O O Th Th O O O O O O", "tags": "000101101000011110101101111000110100010111000001100111101000011001010111222211211122221111112221221122221111221112222112212122111112211121222211111111111111111111111111111111111111", "positions_angstrom": [[9.705, 2.914, 5.566], [5.353, 4.503, 6.977], [2.316, 9.972, 6.091], [5.9, 2.491, 15.981], [0.91, 6.389, 7.907], [1.692, 6.789, 12.041], [5.907, 1.602, 14.616], [0.956, 6.766, 6.308], [3.127, 2.522, 13.674], [6.154, 0.969, 8.173], [7.594, 1.298, 6.004], [10.492, 2.656, 8.717], [0.578, 3.699, 7.621], [9.213, 8.342, 10.085], [4.104, 3.852, 9.715], [1.427, 6.896, 10.443], [5.227, 10.177, 10.433], [9.18, 1.547, 6.343], [7.736, 3.469, 11.344], [6.654, 5.392, 6.598], [9.029, 1.553, 12.87], [6.3, 9.248, 11.279], [1.204, 1.643, 9.094], [2.254, 10.049, 10.436], [3.478, 1.477, 17.09], [7.682, 10.085, 11.353], [0.744, 7.772, 20.37], [7.882, 5.614, 7.603], [3.874, 9.891, 6.628], [2.011, 6.292, 9.092], [3.054, 5.992, 12.384], [6.679, 7.832, 10.547], [5.508, 2.968, 6.46], [1.517, 5.246, 16.117], [10.183, 0.298, 5.993], [0.75, 9.684, 6.556], [4.953, 0.424, 5.925], [8.055, 7.282, 9.861], [9.308, 1.839, 7.941], [4.44, 5.133, 12.608], [10.191, 0.148, 10.471], [4.664, 4.319, 11.19], [0.666, 5.363, 5.484], [6.073, 1.426, 6.607], [3.725, 6.947, 6.79], [9.153, 5.271, 6.759], [5.13, 4.514, 8.598], [2.646, 4.701, 9.491], [8.118, 2.866, 12.824], [10.303, 4.247, 6.3], [4.221, 5.457, 6.332], [9.892, 3.574, 9.925], [1.044, 0.082, 9.542], [3.452, 9.167, 14.588], [8.478, 4.317, 10.21], [3.804, 10.355, 8.192], [9.725, 1.523, 15.74], [2.442, 7.147, 5.854], [4.506, 8.368, 6.553], [0.769, 9.697, 8.19], [0.193, 8.203, 6.091], [9.244, 9.56, 11.158], [8.544, 5.921, 10.711], [7.91, 7.113, 8.254], [4.909, 0.551, 9.142], [4.906, 8.174, 20.483], [7.689, 4.542, 8.824], [4.288, 2.143, 9.597], [3.37, 6.848, 8.386], [0.457, 6.219, 12.915], [8.854, 4.104, 13.616], [6.694, 3.534, 16.979], [1.135, 5.492, 25.713], [1.127, 1.49, 24.145], [1.135, 4.015, 24.329], [4.633, 0.238, 25.725], [1.322, 2.485, 20.364], [2.505, 8.974, 20.602], [2.885, 4.341, 26.145], [1.318, 1.313, 21.999], [10.155, 0.195, 18.506], [2.024, 2.655, 14.862], [6.383, 2.901, 24.619], [6.385, -0.91, 26.152], [1.132, 0.235, 25.725], [8.131, 9.268, 24.331], [1.05, 5.158, 20.349], [2.913, 2.653, 22.46], [4.342, 1.443, 14.129], [7.537, 2.801, 18.144], [8.039, 1.532, 22.063], [4.669, 1.427, 21.924], [8.134, 5.491, 25.716], [4.63, 6.739, 24.138], [1.133, 9.27, 24.324], [0.875, 6.413, 22.019], [2.882, 1.532, 26.1], [8.128, 1.491, 24.14], [0.504, 9.65, 15.031], [9.726, 9.183, 19.904], [6.386, 6.781, 26.093], [8.132, 0.24, 25.724], [4.634, 9.266, 24.336], [2.883, 2.9, 24.624], [8.318, 2.943, 20.64], [4.41, 2.736, 20.327], [3.124, 0.135, 21.735], [9.646, 5.411, 22.039], [6.383, 8.153, 24.621], [9.882, 8.156, 24.61], [4.439, 0.215, 18.297], [2.792, 4.077, 20.643], [8.37, 0.059, 20.707], [4.634, 5.486, 25.72], [2.877, 6.784, 26.09], [9.876, 1.536, 26.101], [8.129, 6.741, 24.13], [8.305, 6.295, 17.381], [2.851, 7.928, 22.336], [9.884, 4.346, 26.143], [4.632, 4.015, 24.33], [9.954, 2.054, 22.474], [9.884, 6.786, 26.08], [4.622, 6.638, 21.952], [4.63, 1.487, 24.14], [2.882, 8.152, 24.616], [5.04, 9.116, 17.383], [2.802, 4.636, 18.536], [2.912, 7.454, 19.162], [3.943, 6.753, 16.093], [8.186, 6.696, 22.078], [9.884, -0.908, 26.141], [6.384, 4.34, 26.144], [9.874, 7.92, 22.545], [9.781, 4.723, 17.882], [6.535, 9.348, 21.019], [2.879, -0.911, 26.144], [6.336, 2.736, 22.373], [8.133, 4.018, 24.328], [1.136, 6.74, 24.127], [6.38, 1.532, 26.094], [9.881, 2.903, 24.624], [6.364, 7.988, 22.552], [0.73, -0.352, 20.997], [1.074, 6.362, 18.42], [1.224, 0.314, 16.883], [9.51, 7.649, 18.328], [6.565, 0.16, 14.878], [5.596, 6.04, 13.258], [5.537, 8.287, 15.022], [5.479, 0.338, 20.007], [8.715, 6.484, 13.452], [9.536, 6.298, 15.457], [1.46, 8.341, 17.036], [6.362, 4.008, 20.147], [10.19, 3.785, 15.683], [3.914, 3.966, 13.69], [1.953, 8.258, 12.653], [8.066, 8.059, 20.508], [2.709, -0.326, 18.898], [9.654, 8.964, 12.588], [3.262, 3.727, 16.659], [4.513, 5.435, 20.28], [8.982, 10.375, 14.363], [6.684, 2.473, 13.494], [6.49, 5.555, 21.865], [4.895, 6.859, 18.284], [2.843, 5.414, 22.173], [1.849, 7.568, 15.107], [2.577, 1.777, 12.374], [0.936, 2.637, 17.383], [7.71, 4.518, 16.19], [3.24, 10.092, 12.419], [9.882, 2.633, 19.098], [5.428, 9.07, 12.607], [7.138, 5.867, 18.959], [6.344, 0.217, 22.419], [6.714, 7.183, 16.672], [7.741, 8.231, 14.287], [5.369, 4.333, 17.615]]}, "run_times": ["melt and quench of 2 cells with the learned potential PET-MAD, 64 runs (180 atoms): 2,198 to 5,347 s each on 4 vCPUs (AMD EPYC, Intel Xeon).", "r²SCAN relaxation, 127 runs (180 atoms): 214 to 1,680 s each on 16 vCPUs (AMD EPYC, Intel Xeon).", "HSE06 single point, 4 runs (180 atoms): 546 to 1,137 s each on 16 vCPUs (AMD EPYC, Intel Xeon)."]}